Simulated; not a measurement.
{"formula": "PtTe2I", "space_group": "C2/m", "property": "electric field gradients and quadrupole couplings", "method": {"name": "r²SCAN+rVV10", "program": "dft", "known_error": "In our tests on 74 crystals, 83 quadrupole couplings of various elements lay typically 10% from the measured ones, and within 25% four times in five, though small ones can be far off."}, "notes": ["The gradients are for atoms at rest. Vzz is the tensor's principal value of largest size. A coupling is the size of eQVzz/h, for the isotope's tabulated quadrupole moment Q (Stone, IAEA, INDC(NDS)-0833, 2021).", "Spin–orbit coupling is left out, which can move the gradients at and beside Pt, Te and I. In our tests it moved some heavy elements' by next to nothing, and Bi's in Bi₂Se₃ by over half."], "caution": "Some of these results are doubtful; see the notes after them.", "values": {"sites": {"Pt": {"Vzz_1e21_V_per_m2": null}, "Te": {"Vzz_1e21_V_per_m2": 11.0, "asymmetry": 0.06}, "I": {"Vzz_1e21_V_per_m2": 33.5, "asymmetry": 0.06, "Vzz_axis": "at 42° to its shortest bond (to Te)", "isotope": "127I", "quadrupole_coupling_size_MHz": 557, "highest_NQR_line_MHz": 167}}}, "structure": {"cell": {"a": 7.032, "b": 4.06, "c": 8.152, "beta": 106.93}, "sites": [["Pt", "2a", 0, 0, 0], ["Te", "4i", 0.2756, 0, 0.8297], ["I", "2d", 0, 0.5, 0.5]], "relaxed_in": "r²SCAN+rVV10", "starting_structure": "a calculated one from the Open Quantum Materials Database"}, "ground_state": {"method": "r²SCAN+rVV10", "program": "dft", "energy_above_hull_meV_per_atom": 7, "magnetic_order": "none"}, "notes_on_the_results": {"notes": ["In 10²¹ V/m², Vzz comes out as +8.9 (asymmetry 0.05) at Pt. That isn't given as a value, since it's what is left of large parts that cancel, on which our codes have disagreed.", "By Löwdin's projections, I's p orbital along the axis of Vzz holds 1.64 electrons, and the two across it 1.81 each on average. These counts move charge from anions to cations, so they compare only between sites with like neighbours, and to about 0.03 electron. In our tests an imbalance of under 0.2 electron followed the gradient poorly.", "At Te, a coarser mesh of k-points may change the gradient by up to a quarter, or by 0.04 × 10²¹ V/m² where it is small.", "The remaining notes are on the crystal's structure and ground state.", "The crystal's structure is within 0.1 Å of space group R-3m."]}, "run_times": {"this_property": ["r²SCAN+rVV10 single point with electric field gradients, 2 runs (4 atoms): 13 s (3,600 k-points) and 29 s (9,408 k-points) on 16 vCPUs (AMD EPYC).", "r²SCAN+rVV10 single point (4 atoms, 1,792 k-points): 28 s on 16 vCPUs (Intel Xeon).", "Together these used 19 vCPU-minutes."]}}